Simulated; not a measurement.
{"formula": "TmMnGe", "space_group": "P-62m", "property": "plasma frequency and Fermi velocity", "method": {"name": "r²SCAN", "program": "Our DFT code and BoltzTraP2 26.3.1", "known_error": "In our tests on 28 metals, its plasma frequencies missed the measured ones by 13% in the median and were mostly too high, most of all in the magnets Fe and FeSn, at 1.7 and 2.6 times the measured."}, "notes": ["BoltzTraP2 interpolated the bands from 444 irreducible k-points. The sums over the Fermi surface are at 300 K, without spin–orbit coupling, averaged over magnetic domains. The plasma frequency is Drude's, unscreened. All electrons are taken to have one mean free path λ, which isn't calculated. Correlations that make electrons heavier are left out.", "These are the figures of the magnetic order that is given, and can change much with that order.", "The remaining notes are on the crystal's structure and ground state.", "A real form can lie above another if it is made at high pressure or temperature. DFT can also misrank two forms, as r²SCAN puts rutile above anatase, and hcp Co above bcc.", "Tm is calculated as trivalent, with its 4f electrons held in the core, so their moment and levels are left out. Its PAW file is pslibrary's, regenerated with an added f projector that was set by agreement with VASP.", "r²SCAN can give a metal moments that are too large, or that the real one lacks, and can choose the wrong order.", "r²SCAN's large moments on Mn made several metals' volumes over 5% too large in our tests."], "caution": "The crystal's structure or ground state is in some doubt; see the notes after the results.", "values": {"plasma_frequency_eV": 1.49, "rms_fermi_velocity_1e5_m_per_s": 1.5, "resistivity_times_mean_free_path_1e-16_ohm_m2": 36.7, "lowest_plasma_frequency_eV": 0.94, "highest_plasma_frequency_eV": 2.21, "resistivity_times_mean_free_path_along_best_axis_1e-16_ohm_m2": 17.6, "resistivity_times_mean_free_path_along_worst_axis_1e-16_ohm_m2": 79.7}, "structure": {"cell": {"a": 6.958, "c": 4.096}, "sites": [["Tm", "3f", 0.416, 0, 0], ["Mn", "3g", 0.7626, 0, 0.5], ["Ge", "1a", 0, 0, 0], ["Ge", "2d", "1/3", "2/3", 0.5]], "relaxed_in": "r²SCAN", "starting_structure": "a measured one from the Crystallography Open Database"}, "ground_state": {"method": "r²SCAN", "program": "our DFT code", "energy_above_hull_meV_per_atom": 13, "magnetic_order_without_4f_moments": "antiferromagnetic"}, "notes_on_the_results": {"notes": ["The plasma frequency is 0.94 eV in the ab plane and 2.21 along c, with a root mean square of 1.49. On their own k-mesh, these sums have 0.72 states per eV and atom at the Fermi level.", "The resistivity times λ is 79.7 × 10⁻¹⁶ Ω m² in the ab plane and 17.6 along c, with a harmonic mean of 36.7.", "The remaining notes are on the crystal's structure and ground state.", "The crystal lies 13 meV per atom above another structure of this formula, a measured one (COD 1533959) in space group Pnma.", "In its magnetic order, a distortion strains the crystal by up to 1.4% and shifts atoms by up to 0.04 Å, which is averaged out in the structure that is given."]}, "run_times": {"this_property": ["Our DFT code, r²SCAN single point with band energies, 5 runs (18 atoms, 288 k-points, spin-polarised): from 84 s (bands at 64 k-points) to 4.1 min (bands at 320 k-points) on 16 vCPUs (AMD EPYC), summing to 14 min.", "BoltzTraP2, band interpolation and Boltzmann transport, 3 runs (18 atoms, 16 bands): from 3 s (64 irreducible k-points) to 4 s (444 irreducible k-points) on 4 vCPUs (Intel Xeon), summing to 10 s.", "Together these used 3.7 vCPU-hours."]}}